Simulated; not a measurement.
{"material": "amorphous C₅₈H₄₂ at 1.944 g/cm³", "nominal_atomic_percent": {"C": 58.0, "H": 42.0}, "how_its_cells_were_made": "Learned potentials (NEPs) cooled 6 melts of about 143 atoms (starting temperature 4000 K) at 8.8 to 35 K/ps, at the stated density. Of several coolings of each, the amorphous one of lowest energy was annealed by the learned potential PET-MAD. The amorphous ones were 5 from NEP89. VASP, in r²SCAN+rVV10 without spin, then relaxed each glass's atoms at 0 K. Springs hindered gas molecules from forming while it was hot. The density is an input. So fast a quench leaves far more dangling bonds than a real film has, and the composition may really crystallise or unmix.", "remarks": ["Some of these results are doubtful; see the notes after them."], "cell": "Number 1 of 5. One cell's values scatter about the glass's.", "atoms_in_the_cell": {"C": 83, "H": 60}, "structure": {"method": "A learned potential's quench, last relaxed in r²SCAN+rVV10 by our DFT code.", "cubic_cell_side_angstrom": 9.666, "positions_angstrom": {"C": [[2.22, 6.68, 6.8], [8.71, 6.44, 0.42], [6.98, 4.67, 3.13], [1.97, 6.02, 4.04], [2.96, 4.13, 1.06], [3.02, 1.07, 7.35], [2.58, 6.34, 9.33], [7.14, 1.52, 8.71], [2.91, 1.93, 6.24], [3.97, 6.17, 0.21], [0.21, 2.47, 9.28], [7.4, 5.44, 8.14], [3.9, 1.98, 1.61], [2.87, 5.4, 4.9], [3.95, 0.48, 9.48], [3.41, 2.04, 2.9], [8.02, 4.59, 3.99], [8.97, 7.55, 1.4], [8.78, 5.17, 7.62], [8.75, 4.6, 6.29], [2.43, 7.11, 8.09], [9.63, 0.31, 4.6], [6.89, 4.02, 1.8], [7.59, 6.63, 9.12], [6.45, 6.01, 7.12], [0.34, 8.6, 0.89], [3.31, 4.29, 7.01], [6.48, 7.68, 1.45], [0.36, 4.97, 2.62], [0.57, 3.6, 4.61], [0.23, 3.77, 6.02], [2.79, 8.47, 8.21], [5.65, 9.15, 6.59], [7.95, 2.97, 1.45], [8.71, 1.3, 4.94], [9.49, 7.55, 4.44], [3.66, 2.81, 8.97], [6.37, 6.92, 0.22], [5.09, 8.81, 5.22], [1.6, 8.46, 1.72], [1.85, 9.02, 6.07], [5.74, 5.35, 3.57], [5.26, 8.25, 1.96], [6.66, 4.08, 8.47], [3.33, 4.06, 8.38], [6.7, 5.82, 5.76], [0.78, 1.24, 1.81], [7.63, 2.95, 8.65], [6.05, 0.81, 2.63], [3.57, 2.96, 0.69], [6.36, 2.18, 5.0], [2.55, 9.43, 7.21], [1.29, 0.41, 5.22], [8.34, 0.63, 8.39], [2.77, 5.44, 6.27], [1.72, 5.35, 2.87], [8.63, 3.21, 0.1], [5.3, 6.4, 7.78], [9.44, 4.34, 3.67], [9.62, 0.99, 9.16], [3.58, 8.85, 9.26], [3.04, 4.97, 9.49], [9.12, 8.87, 3.88], [1.82, 7.66, 5.84], [3.51, 3.18, 6.14], [7.95, 8.98, 3.11], [4.37, 0.78, 1.12], [1.64, 2.81, 4.31], [7.16, 0.47, 3.36], [2.52, 3.03, 3.2], [7.45, 1.34, 4.43], [5.19, 9.64, 1.96], [2.48, 4.22, 2.36], [7.72, 8.07, 1.98], [7.81, 4.98, 5.38], [8.82, 7.71, 5.8], [3.63, 1.48, 8.54], [5.21, 6.53, 9.19], [1.96, 1.64, 5.22], [9.57, 0.41, 0.9], [6.0, 6.45, 4.61], [1.33, 7.26, 4.52], [4.82, 7.37, 4.87]], "H": [[6.76, 7.08, 4.12], [9.57, 5.06, 1.66], [3.72, 3.4, 5.12], [8.54, 0.47, 1.23], [9.37, 4.54, 8.26], [8.93, 1.93, 5.77], [5.73, 9.22, 4.46], [1.91, 7.43, 1.89], [5.55, 0.55, 6.74], [5.06, 4.58, 3.96], [6.68, 1.27, 9.67], [4.03, 6.18, 1.29], [1.87, 6.66, 0.41], [6.7, 8.91, 6.69], [1.08, 4.31, 6.46], [7.47, 2.0, 1.44], [3.8, 8.16, 0.36], [5.12, 8.66, 7.4], [8.88, 4.25, 0.11], [8.97, 6.75, 3.91], [5.95, 4.18, 9.28], [4.18, 6.96, 5.62], [1.4, 8.9, 2.69], [9.49, 7.05, 2.22], [5.8, 1.85, 2.64], [0.81, 0.54, 8.64], [7.78, 7.94, 5.65], [0.44, 2.88, 8.3], [6.08, 3.01, 4.35], [4.13, 9.34, 5.11], [8.1, 9.25, 8.6], [8.36, 5.62, 1.01], [7.81, 7.47, 8.44], [8.91, 6.82, 6.37], [5.88, 3.57, 1.75], [0.25, 2.85, 6.62], [4.34, 7.74, 1.79], [8.65, 2.92, 2.27], [6.8, 4.81, 1.06], [4.22, 7.38, 3.95], [3.51, 4.71, 4.42], [5.46, 1.59, 5.13], [9.38, 6.09, 7.61], [4.39, 6.55, 7.24], [6.05, 3.85, 7.6], [8.19, 2.95, 7.71], [1.77, 1.26, 1.39], [3.48, 1.16, 3.52], [5.24, 5.78, 2.7], [9.64, 6.16, 9.6], [2.42, 9.03, 1.33], [6.66, 2.61, 5.96], [1.09, 2.68, 0.19], [6.36, 1.37, 7.97], [8.53, 0.69, 7.32], [0.46, 2.26, 1.91], [1.8, 7.99, 3.86], [0.85, 0.86, 2.81], [0.55, 8.32, 9.52], [9.25, 8.53, 6.37]]}}, "density": {"method": "It's an input.", "g_per_cm3": 1.94}, "pressure": {"method": "The static pressure at that density, in r²SCAN+rVV10 by our DFT code.", "known_error": "It was within 1.5 GPa of VASP's in 19 films. It depends on the quench, and isn't a prediction of a deposited film's stress.", "caution": "Some of these results are doubtful; see the notes after them.", "gpa": 12.6, "notes_on_the_results": {"caution": ["At this density the quenched network is strongly compressed, so the values below aren't those of a film that is free of stress."]}}, "thermal_conductivity": {"method": "Calculated by the harmonic theory of Allen and Feldman, in r²SCAN+rVV10 without spin, by our plane-wave PAW DFT code. That relaxed the cell's atoms again at its volume, to 0.003 eV/Å, and found its force constants by perturbation theory, at 500 eV and the k-point (¼, ¼, ¼). They were interpolated to 4×4×4 wavevectors. The long-ranged forces of the Born charges are left out in this cell, where the filled and empty levels at that k-point, which may be a defect's, lie within 0.5 eV, and the levels there are smeared by 0.05 eV. A mode's diffusivity sums its couplings to the others by the heat flux, and we gave that sum's delta function a Gaussian's standard deviation of 2.6 meV, which is four spacings of the lower half of the modes. The modes have Bose–Einstein statistics, and the structure is frozen at every temperature. Anharmonicity, the long free paths of sound waves, any electrons' heat and a film's interfaces are left out.", "known_error": "It failed its check, and can read far too low. For 17 films of silicon nitride, silicon and carbon at room temperature, it gave a median 0.7 of the measured value, and 0.4 to 1.0 for eight in ten. It told them apart no better than one constant does. Hydrogenated silicon came out at a third of the measured value, and a bulk diamond-like carbon at under a tenth. Three carbon films read 0.8 to 1.5 at room temperature, and 0.4 to 0.9 at 100 K.", "at_300_k_w_per_m_k": 1.26, "along_x_y_and_z_at_300_k_w_per_m_k": [0.803, 1.42, 1.55], "by_temperature_w_per_m_k": {"100 K": 0.405, "150 K": 0.658, "200 K": 0.888, "250 K": 1.09, "300 K": 1.26, "400 K": 1.53, "500 K": 1.71, "600 K": 1.85}}, "notes_on_the_results": {"remarks": ["1 of the 6 melts ended with crystallites or stacked layers, and is left out."]}, "run_times": ["r²SCAN+rVV10 relaxation, perturbation theory and Allen–Feldman sums in our DFT code (143 atoms): 472 s on 16 vCPUs (AMD EPYC)."]}